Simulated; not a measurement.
{"formula": "C8H7BrO", "space_group": "Cc", "property": "effective masses", "method": {"name": "r²SCAN+rVV10 without spin–orbit coupling or phonons, as the bare bands' conductivity masses, averaged over each edge's carriers at 300 K", "program": "The DFT code and BoltzTraP2 26.3.1"}, "notes": ["A carrier's mass is the harmonic mean over directions.", "The distance to the next band is the least at one k-point, among the states within 0.1 eV of the edge.", "A density-of-states mass gives the effective density of states at 300 K, and can lie under the conductivity mass where a band isn't parabolic.", "Values are capped at 50 mₑ. A heavier mass is only rough, and the interpolation's noise can make it far too light.", "Coordinates of k are in the reciprocal axes of the conventional cell.", "The remaining notes are on the crystal's structure and ground state.", "In a crystal of molecules, the gap in r²SCAN+rVV10 was typically 35 to 45% narrower than by G₀W₀ in our tests."], "caution": "Some of these results are doubtful; see the notes after them.", "structure": {"cell": {"a": 18.412, "b": 6.743, "c": 5.795, "beta": 95.91}, "sites": [["C", "4a", 0, 0.1784, 0], ["C", "4a", 0.0335, 0.3209, 0.5731], ["C", "4a", 0.0723, 0.1932, 0.9543], ["C", "4a", 0.0898, 0.2627, 0.7397], ["C", "4a", 0.1667, 0.2711, 0.6826], ["C", "4a", 0.226, 0.2254, 0.8719], ["C", "4a", 0.4452, 0.2629, 0.3315], ["C", "4a", 0.4611, 0.1904, 0.1175], ["H", "4a", 0.0476, 0.3758, 0.4079], ["H", "4a", 0.1147, 0.1517, 0.0891], ["H", "4a", 0.2263, 0.0659, 0.909], ["H", "4a", 0.2175, 0.3027, 1.0321], ["H", "4a", 0.2787, 0.2663, 0.8172], ["H", "4a", 0.4175, 0.1447, -0.0116], ["H", "4a", 0.4864, 0.3776, 0.6651], ["O", "4a", 0.1804, 0.3091, 0.4847], ["Br", "4a", 0.3468, 0.2813, 0.398]], "relaxed_in": "r²SCAN+rVV10", "starting_structure": "a measured one from the Crystallography Open Database"}, "values": {"electron_mass_mₑ": 20, "electron_masses_by_direction_mₑ": {"at 25° from [10−1]": 12, "at 30° from [101]": 23, "along b": 43}, "electron_density_of_states_mass_mₑ": 16, "effective_density_of_conduction_states_at_300_K_per_cm3": 1.6e+21, "conduction_bottom_at": "Γ", "distance_to_the_next_conduction_band_eV": 0.0, "hole_mass_mₑ": 31, "hole_masses_by_direction_mₑ": {"at 13° from [10−1]": 20, "at 30° from the normal to the ab plane": 33, "along b": "over 50"}, "hole_density_of_states_mass_mₑ": 18, "effective_density_of_valence_states_at_300_K_per_cm3": 1.9e+21, "valence_top_at": "zone-boundary point k = (0.5, 0.5, −0.5)", "distance_to_the_next_valence_band_eV": 0.0}, "ground_state": {"method": "r²SCAN+rVV10", "program": "dft", "energy_above_hull_meV_per_atom": 197, "magnetic_order": "none"}, "notes_on_the_results": {"notes": ["Holes, whose edge lies at the zone-boundary point k = (0.5, 0.5, −0.5): 20.1 mₑ at 13° from [10−1], 33.1 at 30° from the normal to the ab plane and 54 along b, with a harmonic mean of 30.5. Their density-of-states mass, with all bands and valleys, is 18.1 mₑ. At the edge's own wavevector, the next band lies 0.05 eV lower. Among the states within 0.1 eV of the edge, that vertical distance falls to zero.", "HSE06 puts the valence top at Γ, so the holes' masses may differ from these.", "The remaining notes are on the crystal's structure and ground state.", "Its volume ends 6% smaller than in the measured structure from which it began. The calculation leaves out thermal and zero-point expansion."], "on_the_method": {"known_error": "We have no test on crystals of molecules or on bands as narrow as its electrons' and holes', whose masses depend strongly on the functional, and whose real carriers often hop as small polarons."}}, "run_times": {"this_property": ["r²SCAN+rVV10 single point with band energies, 5 runs (34 atoms, 24 k-points): from 10 s (bands at 46 k-points) to 38 s (bands at 320 k-points) on 16 vCPUs (AMD EPYC), summing to 2.0 min.", "BoltzTraP2, band interpolation and Boltzmann transport (34 atoms, 6 bands, 361 irreducible k-points): 5 s on 4 vCPUs (AMD EPYC).", "Together these used 32 vCPU-minutes."]}}